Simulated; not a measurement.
{"formula": "Sr2SiO3Cl2", "space_group": "I4/m", "property": "surface energy and band edges", "of": {"face": "(1 0 1)", "termination": "Sr, with OCl at 0.61 Å beneath it as cut"}, "method": {"name": "r²SCAN on a slab, with HSE06 for the band edges that are marked so", "program": "dft", "known_error": "In our tests on ten faces, ionisation energies were on average 0.4 eV off in HSE06 and 0.8 in r²SCAN, and up to 1.1 and 1.7 too low (MgO), and seven faces' affinities 0.3 and 0.4 eV off on average, and up to 0.9 and 1.2; the surface energy is untested."}, "notes": ["The band edges are the crystal's own, and leave out the face's states in the gap.", "The slab is bare and stoichiometric. A learned potential (PET-OMat) chose its cut and starting positions, from which r²SCAN relaxed it, with its middle held. A reconstruction may have been missed.", "The remaining notes are on the crystal's structure and ground state.", "The gap in r²SCAN is typically 20 to 30% too narrow, by our tests."], "caution": "Some of these results are doubtful; see the notes after them.", "structure": {"cell": {"a": 11.207, "c": 9.528}, "sites": [["Sr", "16i", 0.0823, 0.2512, 0.2304], ["Si", "8h", 0.3179, 0.4044, 0], ["O", "8h", 0.3366, 0.5508, 0], ["O", "16i", 0.1281, 0.7549, 0.3538], ["Cl", "4d", 0, 0.5, 0.25], ["Cl", "4e", 0, 0, 0.2029], ["Cl", "8h", 0.1, 0.7453, 0]], "relaxed_in": "r²SCAN", "starting_structure": "a calculated one from the Materials Project", "slab": {"atoms": 96, "thickness_A": 21.8, "surface_cell": {"a": 9.25, "b": 9.25, "gamma": 105.4}}}, "values": {"surface_energy_J_per_m2": 0.63, "ionisation_energy_eV": 6.13, "electron_affinity_eV": 0.25, "ionisation_energy_hse06_eV": 6.79, "electron_affinity_hse06_eV": 0.09, "gap_at_face_eV": 4.55, "filled_surface_states_above_valence_top_eV": 0.7, "empty_surface_states_below_conduction_bottom_eV": 0.63, "tensile_surface_stress_averaged_over_directions_N_per_m": 0.3, "outer_atoms_move_out_from_slab_middle_A": {"Sr": -0.34}}, "ground_state": {"method": "r²SCAN", "program": "dft", "energy_above_hull_meV_per_atom": 0, "magnetic_order": "none"}, "notes_on_the_results": {"notes": ["The lowest of the face's empty states lies only 0.88 eV under the vacuum level, and so may reach well outside the face.", "The cut breaks 9.7 Sr–O (2.49 to 2.77 Å) and 7.3 Sr–Cl (2.97 to 3.38 Å) bonds per nm², besides 2.4 Sr–Cl (3.57 Å) contacts, for the two new faces together.", "Another cut of this face gives 0.6 J/m²."]}, "run_times": {"this_property": ["The learned potential PET-OMat, first guess at the structure, which DFT may not use (32 atoms): 17 s on 4 vCPUs (AMD EPYC).", "The learned potential PET-OMat, screening and relaxations of candidate slabs, 3 runs (at most 128 atoms): from 5.2 min (1 face) to 21 min (13 faces) on 16 vCPUs (AMD EPYC), summing to 32 min.", "r²SCAN relaxation in a fixed cell, 8 runs (4 k-points, cell with vacuum): from 33 s (64 atoms, 6 steps) to 75 s (96 atoms, 10 steps) on 16 vCPUs (AMD EPYC), summing to 6.9 min.", "r²SCAN single point, 12 runs (cell with vacuum): from 15 s (64 atoms, 6 k-points) to 62 s (96 atoms, 9 k-points) on 16 vCPUs (AMD EPYC), summing to 5.8 min.", "r²SCAN single point, 3 runs (32 atoms): from 30 s to 57 s (both of those: 36 k-points) on 4 vCPUs (AMD EPYC), summing to 2.2 min.", "r²SCAN single point with band energies, 4 runs (96 atoms, cell with vacuum): from 88 s (6 k-points, bands at 12 k-points) to 2.2 min (9 k-points, bands at 14 k-points) on 16 vCPUs (AMD EPYC), summing to 7.4 min.", "r²SCAN single point with band energies, 2 runs (32 atoms, bands at 1 k-point): 10 s (2×2×2 k-mesh) and 12 s (3×3×3 k-mesh) on 4 vCPUs (AMD EPYC).", "HSE06 single point with band energies (32 atoms, 2×2×2 k-mesh, bands at 1 k-point): 19 s on 16 vCPUs (AMD EPYC).", "HSE06 single point, 4 runs (64 atoms, 4 k-points, cell with vacuum): 1.7 to 2.3 min each on 16 vCPUs (AMD EPYC), summing to 7.8 min.", "Together these used 16 vCPU-hours.", "These runs were for 4 cuts of its faces together."]}}